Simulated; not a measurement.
{"property": "how strain changes a point defect's energies", "host": "fcc Au", "formula": "Au", "defect": "Ir on a site of Au", "symbol": "Ir_Au", "method": "Plane-wave PAW DFT, in a supercell of 108 sites with 6×6×6 k-points, Methfessel–Paxton smearing of 0.2 eV and the defect's own symmetry, at 0 K and without vibrations, dispersion or spin–orbit coupling. It started on that site and was rattled and relaxed, and no other site was searched. PBEsol relaxed the atoms to 0.005 eV/Å without strain, and to 0.01 at each strain of the series. r²SCAN and RPBE each moved the atoms again, without strain. Each method has its own lattice and elastic constants, and its cutoff's middle is 390 eV in PBEsol, 570 eV in r²SCAN and 390 eV in RPBE. Each relaxed cell was searched for lower electronic states of that symmetry. A strained one starts from the unstrained structure and magnetic order, so another form may come lower under strain. Dipoles come from the stress less the perfect supercell's, averaged over the defect's own symmetry.", "known_error": "On about 4×4×4 k-points the main method (PBEsol, or RPBE in Fe, Co and Ni) missed 63 measured volumes of solutes and vacancies in elemental metals by just over 25% of their mean size on average, with every clear sign right, which narrowly fails a mark that was set beforehand. It was worst in iron and for both vacancies that were checked, whose contractions came out about twice the measured ones. No compound was checked. The series' departures from straight lines depend on the k-mesh, and are unsure.", "definitions": "Strain and stress are positive in tension. The conventional cell's a lies along x and its b in the plane of x and y, and tensors are listed as xx, yy, zz, yz, xz and xy. The elastic dipole is minus the formation energy's slope in the strain, with the atoms' chemical potentials fixed. The relaxation volume is that energy's slope in the pressure, where 1 Å³ is 6.24 meV/GPa. It's the crystal's change of volume at a fixed number of sites. An atom's listed neighbours are only its nearest, and may leave out bonds that are over about a tenth longer. Under biaxial strain the crystal is a film on the named plane with a free face, and under uniaxial stress a bar along the named direction with free sides, both by linear elasticity.", "notes": [], "host_crystal": {"space_group": "Fm-3m", "a_b_c_Å": {"PBEsol": [4.083, 4.083, 4.083], "r²SCAN": [4.124, 4.124, 4.124], "RPBE": [4.198, 4.198, 4.198]}, "volume_per_atom_Å3": {"PBEsol": 17.01, "r²SCAN": 17.54, "RPBE": 18.5}, "bulk_modulus_GPa": {"PBEsol": 175, "r²SCAN": 154, "RPBE": 121}, "elastic_constants_in_PBEsol_GPa": {"C11": 193, "C12": 166, "C44": 34}}, "structure_in_PBEsol": {"point_group_within_0.04_Å": "m-3m", "in_words": "One Ir has 12 Au at 2.85 Å, and lies on a site of Au, which in the perfect crystal has 12 neighbours at a mean 2.89 Å.", "nearest_atoms_Å": ["Ir 0.00 0.00 0.00", "Au 2.02 2.02 0.00", "Au 2.02 0.00 2.02", "Au 2.02 0.00 -2.02", "Au -2.02 2.02 0.00", "Au -2.02 -2.02 0.00", "Au 0.00 -2.02 -2.02", "Au -2.02 0.00 2.02", "Au 0.00 2.02 2.02", "Au 0.00 -2.02 2.02", "Au 2.02 -2.02 0.00", "Au -2.02 0.00 -2.02", "Au 0.00 2.02 -2.02"]}, "Bader_charges_and_volumes_in_PBEsol": "Ir +0.03 e and 16.7 Å³", "elastic_dipole_eV": {"PBEsol": [-3.5, -3.5, -3.5, 0.0, 0.0, 0.0], "r²SCAN": [-3.4, -3.4, -3.4, 0.0, 0.0, 0.0], "RPBE": [-3.3, -3.3, -3.3, 0.0, 0.0, 0.0]}, "relaxation_volume_Å3": {"PBEsol": -3.2, "r²SCAN": -3.6, "RPBE": -4.4}, "slopes_of_the_formation_energy": {"meV_per_%_of_biaxial_strain": {"(1 1 1)": {"PBEsol": 21, "r²SCAN": 19, "RPBE": 19}}, "meV_per_%_of_strain_under_uniaxial_stress": {"[1 0 0]": {"PBEsol": 3, "r²SCAN": 2, "RPBE": 3}}}, "agreement_of_the_methods": "Each of the defect's volumes and slopes has 3 methods. Of the 2 that aren't close to zero, they agree on every sign, and their range is a median 21% of the largest size.", "series_in_PBEsol": {"hydrostatic_pressure": {"volume_change_%": [-1.5, 0.0, 1.5], "pressure_GPa": [2.75, 0.0, -2.5], "defect": {"change_in_formation_energy_meV": [-53, 0, 51], "mean_distance_from_Ir_to_its_12_nearest_Au_Å": [2.839, 2.852, 2.864]}}, "biaxial_strain_on_(1 1 1)": {"strain_%": [-2.0, -1.0, 0.0, 1.0, 2.0], "stress_GPa": [-4.1, -1.83, 0.0, 1.45, 2.59], "volume_change_per_unit_strain": 0.62, "defect": {"change_in_formation_energy_meV": [-46, -26, 0, 20, 51], "mean_distance_from_Ir_to_its_12_nearest_Au_Å": [2.842, 2.847, 2.852, 2.856, 2.861]}}, "uniaxial_stress_along_[1 0 0]": {"strain_%": [-1.0, 0.0, 1.0], "stress_GPa": [-0.35, 0.0, 0.42], "volume_change_per_unit_strain": 0.07, "defect": {"change_in_formation_energy_meV": [-1, 0, 2], "mean_distance_from_Ir_to_its_12_nearest_Au_Å": [2.851, 2.852, 2.852]}}}, "run_times": ["PBEsol relaxation, in the DFT code (108 atoms): 67 s on 32 vCPUs (Intel Xeon).", "PBEsol relaxation and search for lower states of the perfect supercell, in the DFT code (108 atoms): 96 s on 32 vCPUs (Intel Xeon).", "PBEsol relaxation and search for lower states, in the DFT code (108 atoms): 224 s on 32 vCPUs (AMD EPYC).", "PBEsol relaxations and searches for lower states under strain of the perfect supercell, in the DFT code, 3 runs (108 atoms): 174 to 736 s each on 32 vCPUs (AMD EPYC).", "PBEsol relaxations and searches for lower states under strain, in the DFT code, 3 runs (108 atoms): 475 to 1,945 s each on 32 vCPUs (AMD EPYC, Intel Xeon).", "r²SCAN relaxation and search for lower states of the perfect supercell, in the DFT code (108 atoms): 191 s on 32 vCPUs (Intel Xeon).", "r²SCAN relaxation and search for lower states, in the DFT code (108 atoms): 362 s on 32 vCPUs (AMD EPYC).", "RPBE relaxation and search for lower states of the perfect supercell, in the DFT code (108 atoms): 80 s on 32 vCPUs (AMD EPYC).", "RPBE relaxation and search for lower states, in the DFT code (108 atoms): 126 s on 32 vCPUs (AMD EPYC)."]}